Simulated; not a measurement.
{"formula": "LaYIn2Se4", "space_group": "P2/m", "property": "large polarons", "method": {"name": "r²SCAN+rVV10, by Fröhlich's model and Feynman's solution of it, from the band masses, the Born charges and the vibrations at Γ, with the response to a field in r²SCAN", "program": "dft", "known_error": "In our tests on six simple semiconductors and halides, the electrons' coupling lay within 20% of the value that follows from measurements in five (listed by Devreese, arXiv:cond-mat/0004497) and was half of it in CuCl (whose measured phonon we took from memory), and holes, edges of d or f bands and compounds of Pb, Bi or Po weren't tested."}, "notes": ["Spin–orbit coupling is left out. Where an edge is made of the levels of In or Se, other than s levels, it can change that carrier's mass severalfold, and the other values change with the mass.", "Masses are in electron masses, at the polar phonons' energy from each band edge, and α is the Fröhlich coupling. The model leaves out short-range forces, which can trap a carrier whatever its α.", "Here k is in the reciprocal vectors of the cell that is given."], "caution": "Some of these results are doubtful; see the notes after them.", "values": {"electron_frohlich_coupling": 2.17, "electron_polaron_binding_meV": 40, "electron_polaron_mass_m_e": 1.1, "hole_frohlich_coupling": 1.29, "hole_polaron_binding_meV": 24, "hole_polaron_mass_m_e": 0.33, "mean_longitudinal_polar_phonon_meV": 18}, "structure": {"cell": {"a": 7.338, "b": 4.226, "c": 8.017, "beta": 107.63}, "sites": [["La", "1a", 0, 0, 0], ["Y", "1e", 0.5, 0.5, 0], ["In", "1f", 0, 0.5, 0.5], ["In", "1g", 0.5, 0, 0.5], ["Se", "2m", 0.274, 0, 0.7883], ["Se", "2n", 0.2509, 0.5, 0.2168]], "relaxed_in": "r²SCAN+rVV10", "starting_structure": "a calculated one from the Alexandria database"}, "ground_state": {"method": "r²SCAN+rVV10", "program": "dft", "energy_above_hull_meV_per_atom": 87, "magnetic_order": "none"}, "notes_on_the_results": {"notes": ["ε∞ is 8.32 and ε₀ is 31.0, and 1/ε∞ − 1/ε₀, as a mean over directions, is 0.0872. The longitudinal polar modes that screen most lie between 9 and 26 meV.", "Electrons, at the zone-boundary point k = (0.5, 0.5, −0.5): the conductivity mass is 0.67, and α uses ⟨√m⟩² = 0.77. Summed over the polar modes, α is 2.17, and with a mean phonon of 18 meV the length √(ħ/2mω) is 16.5 Å. The polaron is bound by 40.4 meV, and its mass is 1.1. With the band's anisotropy, the coupling is taken to add to the polaron's mass as α = 2.54 would in a round band. By direction and band, the masses run from about 0.38 to 2.3 or more, so one mass stands for them only roughly. Another valley at Γ, 0.11 eV further from the gap, is left out.", "Holes, at the zone-boundary point k = (0, 0, 0.5): the conductivity mass is 0.26, and α uses ⟨√m⟩² = 0.28. Summed over the polar modes, α is 1.29, and with a mean phonon of 18 meV the length √(ħ/2mω) is 27.6 Å. The polaron is bound by 23.8 meV, and its mass is 0.33.", "With so narrow a calculated gap, ε∞ and a light band's mass can be far off, and the polarons' values with them.", "The remaining notes are on the crystal's structure and ground state.", "At its size, the gap in r²SCAN+rVV10 is typically 20 to 40% too narrow, by our tests, and can be under half the real one."]}, "run_times": {"this_property": ["r²SCAN+rVV10 finite-difference Γ-point phonons with their ground state, 2 runs (8 atoms): 2.2 min (100 k-points) and 6.3 min (384 k-points) on 16 vCPUs (Intel Xeon).", "r²SCAN DFPT permittivity and Born charges with their ground state (8 atoms, 100 k-points, further k-points of its own for the field's response): 42 s on 16 vCPUs (AMD EPYC).", "r²SCAN+rVV10 single point with band energies, 2 runs (8 atoms, 36 k-points, bands at 105 k-points): 10 to 11 s each on 16 vCPUs (Intel Xeon).", "r²SCAN+rVV10 single point with band energies, 3 runs (8 atoms, 36 k-points): from 10 s (bands at 5 k-points) to 11 s (bands at 11 k-points) on 4 vCPUs (Intel Xeon), summing to 31 s.", "Together these used 2.6 vCPU-hours."]}}